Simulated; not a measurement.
{"formula": "Li3VO4", "space_group": "Pmn2_1", "property": "core-level binding energy in X-ray photoemission", "of": {"line": "O 1s"}, "method": {"name": "HSE06 without the valence electrons' spin–orbit coupling, with a core electron taken out of one atom in a supercell of 64 atoms, and the valence electrons relaxed (ΔSCF)", "program": "dft", "known_error": "In our tests without moments, this calculation in HSE06 missed 25 measured lines of B to Ti by 0.45 eV on average, mostly on the low side."}, "notes": ["The hole leaves the supercell charged. The DFT code adds 0.78 eV for its periodic images, with the electrons' permittivity of 3.0 to 3.1 that it gives in r²SCAN.", "Counted from the valence band's top, an energy tells as much of that top as of the atom's charge, and a spectrum that is counted from the Fermi level would lie higher.", "The sites of O are numbered as the structure lists them, and a value without a site is the mean over its atoms.", "The energies are the calculation's own, with no measured line to set their scale. In the supercell, the DFT code's search for a lower state of the electrons was off. Satellites, vibrations and surfaces are left out.", "The remaining notes are on the crystal's structure and ground state.", "In a chromate or an alkali metal's vanadate, the gap in r²SCAN can be too wide, as four were by 15 to 23% in our tests."], "structure": {"cell": {"a": 6.286, "b": 5.413, "c": 4.923}, "sites": [["Li", "2a", 0, 0.1675, 0], ["Li", "4b", 0.2475, 0.3322, 0.4996], ["V", "2a", 0, 0.8303, 0.4907], ["O", "2a", 0, 0.1313, 0.5988], ["O", "2a", 0, 0.8274, 0.1436], ["O", "4b", 0.2247, 0.6802, 0.6005]], "relaxed_in": "r²SCAN", "starting_structure": "a measured one from the Crystallography Open Database"}, "values": {"binding_energy_from_the_valence_band_top_eV": 526.28, "binding_energy_from_the_valence_band_top_by_site_eV": {"O1": 526.26, "O2": 526.32, "O3": 526.26}, "counted_from": "the valence band's top"}, "ground_state": {"method": "r²SCAN", "program": "dft", "energy_above_hull_meV_per_atom": 0, "magnetic_order": "none"}, "notes_on_the_results": {"notes": ["The same calculation in plain r²SCAN gives a mean of 527.73 eV. Part of that difference is the core's own, and alike in all of the element's crystals."]}, "run_times": {"this_property": ["HSE06 single point (16 atoms, 32 k-points): 13 s on 16 vCPUs (AMD EPYC).", "r²SCAN DFPT permittivity and Born charges with their ground state (16 atoms, 72 k-points, further k-points of its own for the field's response): 24 s on 4 vCPUs (Intel Xeon Platinum 8488C).", "pydefect, image-charge correction: 1 s on 4 vCPUs (AMD EPYC).", "HSE06 ΔSCF core-level binding energy from a ground state and a spin-polarised core-hole run, 3 runs (64 atoms, 8 k-points): 12 to 28 min each on 16 vCPUs (AMD EPYC), summing to 54 min.", "r²SCAN single point (16 atoms, 32 k-points): 7 s on 4 vCPUs (AMD EPYC).", "r²SCAN ΔSCF core-level binding energy from a ground state and a spin-polarised core-hole run, 3 runs (64 atoms, 8 k-points): 37 to 52 s each on 16 vCPUs (AMD EPYC), summing to 2.2 min.", "Together these used 15 vCPU-hours."]}}